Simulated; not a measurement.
{"formula": "Rb3Pu3SbSe8", "space_group": "R-3m", "property": "band gap", "method": {"name": "HSE06, without phonons or spin–orbit coupling", "program": "dft"}, "notes": ["HSE06 exaggerates a metal's splitting of the spins, and can make a half-metal of one that really has no such gap, or no moments.", "The calculation keeps the crystal's symmetry, so it could miss a gap that needs orbitals or charges to order, or atoms to pair.", "The remaining notes are on the crystal's structure and ground state.", "A partly filled 5f shell has several states in r²SCAN, and a calculation can end in one that is up to 0.1 eV per atom above the lowest, with another gap and another ranking of the magnetic orders.", "r²SCAN+rVV10 can give a metal moments that are too large, or that the real one lacks, and can choose the wrong order."], "caution": "Some of these results are doubtful; see the notes after them.", "values": {"band_gap_eV": 0.0, "gap_of_one_spin_eV": 2.59}, "structure": {"cell": {"a": 8.477, "c": 23.767}, "sites": [["Rb", "9d", 0.5, 0, 0.5], ["Pu", "9e", 0.5, 0, 0], ["Sb", "3a", 0, 0, 0], ["Se", "6c", 0, 0, 0.2669], ["Se", "18h", 0.167, 0.833, 0.6025]], "relaxed_in": "r²SCAN+rVV10", "starting_structure": "a calculated one from the Alexandria database"}, "ground_state": {"method": "r²SCAN+rVV10", "program": "dft", "energy_above_hull_meV_per_atom": 15, "band_gap_eV": 0.0, "band_gap_with_spin_orbit_eV": 0.0, "magnetic_order": "ferromagnetic", "kind_of_order_is_decided_in_this_method": false}, "notes_on_the_results": {"notes": ["The bands touch, cross or nearly do, so any gap is under 0.05 eV.", "The band edges aren't followed once the gap has closed, so how far the bands overlap or have crossed is unknown.", "It is a half-metal in HSE06: the minority spin has a gap of 2.59 eV, with the Fermi level about 0.3 eV above the gap's lower edge.", "HSE06's state is the lower of two that were found with the d or f orbitals filled differently, by 4 meV per atom.", "In r²SCAN+rVV10 it is a half-metal too.", "The remaining notes are on the crystal's structure and ground state.", "The ground state's moments on plutonium are the spins alone, without the orbital moments that spin–orbit coupling brings. The real moments on plutonium, and their order, may be quite different, or they may vanish.", "The magnetic order is undecided, since the lowest states are too close to rank with confidence.", "The ground state's Fermi level lies less than 0.1 eV below a gap of about 0.4 eV, with 1 hole between them for every 15 atoms. r²SCAN puts the filled 5f levels of plutonium too high and the empty ones too low, which can close a gap, and then makes its magnetic order unreliable."], "on_the_method": {"known_error": "In our tests HSE06 and r²SCAN disagreed on which magnets are half-metals, as on Co₂MnSi and Co₂FeSi, and we have no test of one spin's gap against measurement."}}, "run_times": {"this_property": ["HSE06 single point with band energies, 2 runs (15 atoms, 50 k-points, bands at 5 k-points, spin-polarised): 11 to 31 min each on 32 vCPUs (Intel Xeon).", "PBEsol+U single point, 3 runs (15 atoms, 9 k-points, spin-polarised): 32 to 63 s each on 4 vCPUs (Intel Xeon), summing to 2.2 min.", "PBEsol+U search for the lowest filling of the orbitals (15 atoms, 9 k-points, spin-polarised, light settings): 6.8 min on 4 vCPUs (Intel Xeon).", "Together these used 23 vCPU-hours."]}}